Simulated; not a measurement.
{"formula": "Ba2FeO3Br", "space_group": "P4/nmm", "property": "band gap and magnetic moments under pressure", "method": {"name": "r²SCAN+U+rVV10 (U = 2.5 eV on Fe), from cells of slightly less and more volume with the shape and atoms relaxed, at 0 K", "program": "dft", "known_error": "In our tests of r²SCAN on nine mostly stiff crystals without moments, the gap's dE/d ln V was on average 1.0 eV from the measured one and its dE/dP 7 meV per GPa, though a soft crystal's error per GPa can be many times that, and those tests say nothing of a magnet's slopes."}, "notes": ["The remaining notes are on the crystal's structure and ground state.", "In our tests on oxides, the gap in r²SCAN with a U missed measured ones by 0.5 eV on average, and was about as often too wide as too narrow.", "r²SCAN+U+rVV10 can choose the wrong magnetic order, or give one to a crystal that really has none."], "caution": "Some of these results are doubtful; see the notes after them.", "structure": {"origin_choice": 2, "cell": {"a": 4.062, "c": 15.767}, "sites": [["Ba", "2c", 0.25, 0.25, 0.0921], ["Ba", "2c", 0.25, 0.25, 0.3309], ["Fe", "2c", 0.25, 0.25, 0.8026], ["O", "2c", 0.25, 0.25, 0.9222], ["O", "4f", 0.75, 0.25, 0.2178], ["Br", "2c", 0.25, 0.25, 0.5768]], "relaxed_in": "r²SCAN+U+rVV10 (U = 2.5 eV on Fe)", "starting_structure": "a calculated one from the Materials Project"}, "values": {"gap_slope_with_pressure_meV_per_GPa": 2.2, "gap_slope_with_log_volume_eV": -0.11, "least_direct_gap_slope_with_log_volume_eV": -0.11, "log_moment_slope_with_log_volume": 0.04, "hydrostatic_bulk_modulus_GPa": 51.4}, "ground_state": {"method": "r²SCAN+U+rVV10", "program": "dft", "energy_above_hull_meV_per_atom": 0, "band_gap_eV": 2.84, "magnetic_order": "antiferromagnetic"}, "notes_on_the_results": {"notes": ["With 2% less and more volume (steps of 0.02 in ln V), and the shape and atoms relaxed, in the same magnetic order, the pressure changes by +1.19 and −0.86 GPa, which is a bulk modulus of 51.4 GPa. Each 1% of volume changes a by 0.12% and c by 0.76%.", "The r²SCAN+U+rVV10 gap changes by +4 meV when squeezed and by −1 meV when stretched, so dE/d ln V is −0.11 eV and dE/dP is 2.2 meV per GPa. The two sides differ, so that slope is rough.", "The least direct gap changes by +3 meV when squeezed and by −1 meV when stretched, so its dE/d ln V is −0.11 eV and its dE/dP is 2.2 meV per GPa. The two sides differ, so that slope is rough.", "The integral of the spin density's size, which is 0.65 μB per atom, changes by −0.07% when squeezed and by +0.08% when stretched, so d ln m/d ln V is 0.04.", "A slope of under 1 eV in the volume is within the method's error, so even its sign is unsure."]}, "run_times": {"this_property": ["r²SCAN+U+rVV10 relaxation in a fixed cell, 8 runs (28 atoms, 80 k-points, spin-polarised): from 42 s (2 steps) to 80 s (4 steps) on 16 vCPUs (Intel Xeon), summing to 7.9 min.", "r²SCAN+U+rVV10 single point with band energies, 3 runs (28 atoms, 80 k-points, spin-polarised): from 49 s (bands at 34 k-points) to 55 s (bands at 28 k-points) on 16 vCPUs (Intel Xeon), summing to 2.6 min.", "Together these used 2.8 vCPU-hours."]}}